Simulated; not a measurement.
{"formula": "Co3Ge", "space_group": "Fm-3m", "property": "orbital make-up of the electronic states", "method": {"name": "r²SCAN, with Löwdin's projections of the states", "program": "our DFT code", "known_error": "In our tests on 61 crystals, our DFT code and VASP agreed within 0.05 eV on a centre and 1 point on a share nine times in ten, but another choice of orbitals often changes a share by 10 to 60% of itself, and typically moves a centre by 0.1 eV, or by 0.3 for an early metal's d and 0.7 for a metal's p."}, "notes": ["Our DFT code projects the states on free atoms' orbitals, made orthogonal by Löwdin's method, and our own script averages over energy, so counts and shares are approximate.", "A shell's centre is the mean energy of the middle 80% of its filled states, over all its element's atoms, and its marks are the means around their 10% and 90% points. Its count includes its share of the bonds, so a formally empty shell has one too.", "Energies are from the Fermi level, and states are counted down to −12 eV, or −17 for Ge 4s and Ge 4p. A shell may have gaps between its marks, so its centre is a mean and needn't be a level. Weight in a distant band can pull a mark far out, and the centre too.", "Densities of states are of both spins, and are converged to about 5%, except beside narrow peaks and in dips. Those at the Fermi level are averaged over about 0.1 eV, so beside a steep edge they take in its tail.", "The rest of the states lies in shells that aren't named, such as most elements' outer s, or in no orbital, as between the atoms. Most metals' empty p shells aren't projected on, so their neighbours' counts and shares take in part of that weight.", "The remaining notes are on the crystal's structure and ground state.", "r²SCAN puts the magnetic metals Cr, Fe and Co too low in energy beside many of their compounds, so one that has been made can seem unstable, most of all where that element is among its competing phases.", "r²SCAN can give a metal moments that are too large, or that the real one lacks, and can choose the wrong order."], "caution": "The crystal's structure or ground state is in some doubt; see the notes after the results.", "structure": {"cell": {"a": 5.652}, "sites": [["Co", "4a", 0, 0, 0], ["Co", "8c", 0.25, 0.25, 0.25], ["Ge", "4b", 0.5, 0.5, 0.5]], "relaxed_in": "r²SCAN", "starting_structure": "a calculated one from the Open Quantum Materials Database"}, "values": {"filled_shells": {"Co 3d": {"electrons_per_atom": 7.9, "centre_eV": -2.58, "lower_mark_eV": -4.7, "upper_mark_eV": -0.8}, "Ge 4s": {"electrons_per_atom": 1.4, "centre_eV": -10.28, "lower_mark_eV": -11.8, "upper_mark_eV": -4.8}, "Ge 4p": {"electrons_per_atom": 3.3, "centre_eV": -4.95, "lower_mark_eV": -7.1, "upper_mark_eV": -1.6}}, "states_at_the_fermi_level_per_eV_per_atom": 0.74, "mean_states_per_eV_per_atom_in_ranges_from_the_fermi_level": {"−1.5 to 0 eV": 0.97, "−0.3 to 0 eV": 0.84, "0 to 0.3 eV": 0.61, "0 to 1.5 eV": 0.74}, "shares_at_the_fermi_level_percent": {"Co 3d": 85, "Ge 4p": 8, "Ge 4s": 2, "the rest": 5}, "states_at_the_fermi_level_per_eV_per_atom_of_its_element": {"Co 3d": 0.84, "Ge 4s": 0.056, "Ge 4p": 0.24}}, "ground_state": {"method": "r²SCAN", "program": "our DFT code", "energy_above_hull_meV_per_atom": 34, "magnetic_order": "ferromagnetic"}, "notes_on_the_results": {"notes": ["Within 1.5 eV of the Fermi level the density of states, per eV and atom and averaged over about 0.1 eV, is highest (1.63) at −1.35 eV. Within 1.5 eV of the Fermi level it is lowest (0.34) at +0.45 eV.", "The remaining notes are on the crystal's structure and ground state.", "Learned potentials relaxed some other structures of this formula and put them higher, and DFT didn't calculate them, so one may still be lower."]}, "run_times": {"this_property": ["Our DFT code, r²SCAN single point with density of states (4 atoms, 11×11×11 k-mesh, 20×20×20 k-mesh for the density of states, spin-polarised): 27 s on 4 vCPUs (AMD EPYC)."]}}